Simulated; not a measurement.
{"formula": "TlCeF5", "space_group": "Immm", "property": "electric field gradients and quadrupole couplings", "method": {"name": "r²SCAN", "program": "dft", "known_error": "In our tests on 74 crystals, 83 quadrupole couplings of various elements lay typically 10% from the measured ones, and within 25% four times in five, though small ones can be far off."}, "notes": ["The gradients are for atoms at rest. Vzz is the tensor's principal value of largest size. A site's number counts its element's sites in the structure's order.", "Spin–orbit coupling is left out, which can move the gradients at and beside Tl and Ce. In our tests it moved some heavy elements' by next to nothing, and Bi's in Bi₂Se₃ by over half.", "We haven't compared a gradient at Tl with measurement, so the known error doesn't cover it.", "The remaining notes are on the crystal's structure and ground state.", "Without spin–orbit coupling, the gap in r²SCAN of a halide of Tl or Pb is typically about 10% too narrow."], "caution": "The crystal's structure or ground state is in some doubt; see the notes after the results.", "structure": {"cell": {"a": 4.556, "b": 7.709, "c": 9.6}, "sites": [["Tl", "2a", 0, 0, 0], ["Ce", "2c", 0.5, 0.5, 0], ["F", "2d", 0.5, 0, 0.5], ["F", "4h", 0, 0.2777, 0.5], ["F", "4i", 0, 0, 0.2808]], "relaxed_in": "r²SCAN", "starting_structure": "a calculated one from the Alexandria database"}, "values": {"sites": {"Tl": {"Vzz_1e21_V_per_m2": 7.06, "asymmetry": 0.49}, "Ce": {"Vzz_1e21_V_per_m2": 14.5, "asymmetry": 0.26, "Vzz_axis": "along a (towards a neighbouring F)"}, "F1": {"Vzz_1e21_V_per_m2": 4.22, "asymmetry": 0.31}, "F2": {"Vzz_1e21_V_per_m2": -3.07, "asymmetry": 0.72}, "F3": {"Vzz_1e21_V_per_m2": 4.13, "asymmetry": 0.25}}}, "ground_state": {"method": "r²SCAN", "program": "dft", "energy_above_hull_meV_per_atom": 101, "magnetic_order": "none"}, "notes_on_the_results": {"notes": ["The remaining notes are on the crystal's structure and ground state.", "The crystal lies 101 meV per atom above another structure of this formula, one from the Materials Project in space group P2_1/c."]}, "run_times": {"this_property": ["r²SCAN single point with electric field gradients (7 atoms, 256 k-points): 38 s on 4 vCPUs (Intel Xeon)."]}}